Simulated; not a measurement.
{"formula": "BaP2TeO8", "space_group": "R32", "property": "electric field gradients and quadrupole couplings", "method": {"name": "r²SCAN", "program": "dft", "known_error": "In our tests on 74 crystals, 83 quadrupole couplings of various elements lay typically 10% from the measured ones, and within 25% four times in five, though small ones can be far off."}, "notes": ["The gradients are for atoms at rest. Vzz is the tensor's principal value of largest size. A coupling is the size of eQVzz/h, for the isotope's tabulated quadrupole moment Q (Stone, IAEA, INDC(NDS)-0833, 2021). A site's number counts its element's sites in the structure's order.", "Spin–orbit coupling is left out, which can move the gradients at and beside Te. In our tests it moved some heavy elements' by next to nothing, and Bi's in Bi₂Se₃ by over half.", "The remaining notes are on the crystal's structure and ground state.", "The gap in r²SCAN is typically 20 to 30% too narrow, by our tests.", "With spin–orbit coupling a gap in r²SCAN is usually too narrow, so it needn't be nearer the real one than the gap without."], "structure": {"cell": {"a": 4.898, "c": 23.916}, "sites": [["Ba", "3a", 0, 0, 0], ["P", "6c", 0, 0, 0.2465], ["Te", "3b", 0, 0, 0.5], ["O", "6c", 0, 0, 0.3098], ["O", "18f", 0.0156, 0.3064, 0.2251]], "relaxed_in": "r²SCAN", "starting_structure": "a calculated one from the Alexandria database"}, "values": {"sites": {"Ba": {"Vzz_1e21_V_per_m2": 11.8, "asymmetry": 0.0, "isotope": "137Ba", "quadrupole_coupling_size_MHz": 67.3, "highest_NQR_line_MHz": 33.6}, "P": {"Vzz_1e21_V_per_m2": -2.5, "asymmetry": 0.0}, "Te": {"Vzz_1e21_V_per_m2": -1.84, "asymmetry": 0.0}, "O1": {"Vzz_1e21_V_per_m2": 7.42, "asymmetry": 0.0, "Vzz_axis": "along c (towards a neighbouring P)", "isotope": "17O", "quadrupole_coupling_size_MHz": 4.6, "highest_NQR_line_MHz": 1.38}, "O2": {"Vzz_1e21_V_per_m2": 9.95, "asymmetry": 0.66, "Vzz_axis": "at 18° to its shortest bond (to P)", "isotope": "17O", "quadrupole_coupling_size_MHz": 6.16, "highest_NQR_line_MHz": 1.72}}}, "ground_state": {"method": "r²SCAN", "program": "dft", "energy_above_hull_meV_per_atom": 79, "magnetic_order": "none"}, "notes_on_the_results": {"notes": ["By Löwdin's projections, O1's p orbital along the axis of Vzz holds 1.56 electrons, and the two across it 1.74 each on average; O2's p orbital along the axis of Vzz holds 1.52 electrons, and the two across it 1.78 each on average. These counts move charge from anions to cations, so they compare only between sites with like neighbours, and to about 0.03 electron. In our tests such counts followed large changes of a gradient, but not always those of about 10%."]}, "run_times": {"this_property": ["r²SCAN single point with electric field gradients (12 atoms, 256 k-points): 12 s on 4 vCPUs (AMD EPYC).", "r²SCAN single point (12 atoms, 256 k-points): 15 s on 4 vCPUs (AMD EPYC).", "Together these used 1.8 vCPU-minutes."]}}